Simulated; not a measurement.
{"formula": "Hf4Bi2SbAs", "space_group": "P-3m1", "property": "orbital make-up of the electronic states", "method": {"name": "r²SCAN, with Löwdin's projections of the states", "program": "our DFT code", "known_error": "In our tests on 61 crystals, our DFT code and VASP agreed within 0.05 eV on a centre and 1 point on a share nine times in ten, but another choice of orbitals often changes a share by 10 to 60% of itself, and typically moves a centre by 0.1 eV, or by 0.3 for an early metal's d and 0.7 for a metal's p."}, "notes": ["Our DFT code projects the states on free atoms' orbitals, made orthogonal by Löwdin's method, and our own script averages over energy, so counts and shares are approximate.", "A shell's centre is the mean energy of the middle 80% of its filled states, over all its element's atoms, and its marks are the means around their 10% and 90% points. Its count includes its share of the bonds, so a formally empty shell has one too.", "Energies are from the Fermi level, and states are counted down to −17 eV. A shell may have gaps between its marks, so its centre is a mean and needn't be a level. Weight in a distant band can pull a mark far out, and the centre too.", "Densities of states are of both spins, and are converged to about 5%, except beside narrow peaks and in dips. Those at the Fermi level are averaged over about 0.1 eV, so beside a steep edge they take in its tail.", "The rest of the states lies in shells that aren't named, such as most elements' outer s, or in no orbital, as between the atoms. Most metals' empty p shells aren't projected on, so their neighbours' counts and shares take in part of that weight.", "These states are calculated without spin–orbit coupling, which would split Bi 6p, Hf 5d and Sb 5p."], "structure": {"cell": {"a": 4.03, "c": 13.49}, "sites": [["Hf", "2d", "1/3", "2/3", 0.12], ["Hf", "2d", "1/3", "2/3", 0.4027], ["Bi", "2d", "1/3", "2/3", 0.7412], ["Sb", "1a", 0, 0, 0], ["As", "1b", 0, 0, 0.5]], "relaxed_in": "r²SCAN", "starting_structure": "a calculated one from the Open Quantum Materials Database"}, "values": {"filled_shells": {"Hf 5d": {"electrons_per_atom": 3.1, "centre_eV": -2.81, "lower_mark_eV": null, "upper_mark_eV": -0.5}, "Bi 6s": {"electrons_per_atom": 1.6, "centre_eV": -11.58, "lower_mark_eV": -12.4, "upper_mark_eV": -9.7}, "Bi 6p": {"electrons_per_atom": 3.6, "centre_eV": -3.2, "lower_mark_eV": -5.3, "upper_mark_eV": -1.5}, "Sb 5s": {"electrons_per_atom": 1.4, "centre_eV": -10.74, "lower_mark_eV": -11.5, "upper_mark_eV": -8.7}, "Sb 5p": {"electrons_per_atom": 3.7, "centre_eV": -4.06, "lower_mark_eV": -5.8, "upper_mark_eV": -2.5}, "As 4s": {"electrons_per_atom": 1.4, "centre_eV": -12.34, "lower_mark_eV": -13.2, "upper_mark_eV": -10.7}, "As 4p": {"electrons_per_atom": 3.7, "centre_eV": -4.46, "lower_mark_eV": -6.0, "upper_mark_eV": -2.9}}, "states_at_the_fermi_level_per_eV_per_atom": 0.28, "mean_states_per_eV_per_atom_in_ranges_from_the_fermi_level": {"−1.5 to 0 eV": 0.41, "−0.3 to 0 eV": 0.29, "0 to 0.3 eV": 0.23, "0 to 1.5 eV": 0.63}, "shares_at_the_fermi_level_percent": {"Hf 5d": 89, "Bi 6p": 4, "Sb 5p": 1, "As 4p": 1, "the rest": 5}, "states_at_the_fermi_level_per_eV_per_atom_of_its_element": {"Hf 5d": 0.51, "Bi 6s": 0.005, "Bi 6p": 0.045, "Sb 5s": 0.001, "Sb 5p": 0.03, "As 4s": 0.002, "As 4p": 0.023}}, "ground_state": {"method": "r²SCAN", "program": "our DFT code", "energy_above_hull_meV_per_atom": 52, "magnetic_order": "none"}, "notes_on_the_results": {"notes": ["Part of Hf 5d lies far down, among the s bands, which pull its lower mark down to −8.0 eV, so that isn't given as a value.", "Within 1.5 eV of the Fermi level the density of states, per eV and atom and averaged over about 0.1 eV, is highest (1.12) at +1.35 eV. Within 1.5 eV of the Fermi level it is lowest (0.22) at +0.15 eV."]}, "run_times": {"this_property": ["Our DFT code, r²SCAN single point with density of states (8 atoms, 300 k-points, 1,805-point k-mesh for the density of states): 13 s on 16 vCPUs (AMD EPYC)."]}}